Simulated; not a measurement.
{"material": "Rh(001) on SnO₂(101) (rutile structure)", "family": "metal films on oxides and halides", "design": {"metal": "Rh(001)", "substrate": "SnO2(101)"}, "interface": "Rh(001) on SnO₂(101) (rutile structure)", "metal_structure": "fcc", "model": "A clean film on a clean face, at 0 K. It is strained to a common cell with at least six of its atoms to a layer, and never to a smaller one or a multiple of that, even where the two lattices match, so it usually meets the face at many different sites. The work of adhesion is the work to part them, or twice the metal's surface energy if that is less. The contact angle follows from it by the Young–Dupré equation.", "method": "r²SCAN+rVV10 with PAW at 450 eV, in the DFT code. The learned potential PET-MAD searched for the face's reconstruction and the film's placing, and DFT relaxed the lowest that it found, with the ceramic's lower half held and the film's outer layers rigid. There is no dipole correction. Each material's crystal and surface energy, and an insulator's band edges, were calculated once beforehand, and aren't among this design's timed runs.", "check_against_measurements": {"summary": "The work of adhesion was compared with published wetting, mostly read at second hand (Harding 1970, Ogino 1973, Li 1992, Gladkikh 2015, and others). Nearly all is of liquid drops, whose works were divided by 0.78, the median ratio of the liquids' measured tensions to the calculated surface energies. On 46 pairs, changes were 0.73 J/m² off, against 0.84 for predicting none, but changes of substrate alone were no better than predicting none, and Fe, Co and Ni on silica came out about 1 J/m² too low. So the least change is supported only for a change of metal. A single contact angle, fitted to all pairs, does better, at 0.60. Pairs that reacted in the laboratory were left out, though some are allowed here, such as Ti on MgO. The angle was not scored, and the height and the barrier are unchecked. Three pairs that were found later, on Y₂O₃ and BaTiO₃, were missed by 0.4 to 0.6 J/m², and leave those figures nearly as they are. Only 16 of the listed crystals were compared, so the rest are unchecked, as are films of Sb, Bi and compounds.", "properties": {"work of adhesion": {"bar": "missed, with an error in a change of 0.73 J/m² where at most 0.45 was allowed, and 73% of signs right where 80% were needed", "least_change_taken_as_resolved": "0.8 J/m²"}}, "failed": {"a work of adhesion's change between two substrates": "an error in a change of 0.68 J/m², against a bar of 0.45 and 0.60 for predicting no change"}}, "known_limit": "The work to part is the strained film's, while the metal's surface energy is the unstrained one. The contact angle, the cap on the work of adhesion and any interface energy therefore mix the two, and may be biased where the strain changes the film's area by over 5%, as it does in this cell. The size of that bias wasn't calculated.", "warnings": ["A barrier below about 1 eV may be no barrier at all, since r²SCAN's Fermi level stops near its own conduction edge, which lies up to 0.8 eV below HSE06's."], "work_of_adhesion_J_per_m2": 2.3, "work_to_part_J_per_m2": 2.3, "work_to_part_before_sides_relax_J_per_m2": 3.26, "work_to_part_by_PET_MAD_J_per_m2": 1.66, "given_back_as_sides_relax_J_per_m2": {"film": 0.12, "ceramic": 0.84}, "contact_angle_degrees": 105, "metal_surface_energy_J_per_m2": 3.08, "ceramic_surface_energy_mean_of_both_faces_J_per_m2": 1.94, "first_layer_above_highest_ceramic_atom_angstrom": 1.65, "first_layer_to_nearest_ceramic_atom": {"Rh–O": {"least_angstrom": 2.01, "mean_angstrom": 2.37, "film_atoms": 12, "film_atoms_near_the_least": 8, "near_means_within_angstrom": 0.35}, "Rh–Sn": {"least_angstrom": 2.62, "mean_angstrom": 2.99, "film_atoms": 12, "film_atoms_near_the_least": 6, "near_means_within_angstrom": 0.35}}, "in_the_top_angstrom_of_a_cell_of_the_bare_face": "2 O and 2 Sn", "area_angstrom2": 81.5, "film_principal_strains": [0.0172, -0.0698], "angle_as_laid_between_film_shortest_in_plane_bond_and_face_shortest_repeat_degrees": 21.9, "k_mesh": [5, 2, 1], "electron_barrier_with_HSE06_edges_eV": 0.24, "ceramic_HSE06_gap_on_its_mesh_eV": 2.92, "barrier_range_over_the_middle_atoms_eV": 0.56, "barrier_definition": "The bulk's HSE06 conduction edge, lined up on the electrostatic potential at the slab's middle atoms, less the slab's r²SCAN+rVV10 Fermi level. The range is the span of those atoms' line-ups. That span is between single sites of a thin, relaxed slab, and isn't the mean's error. In 173 test designs the innermost atoms alone moved the mean by at most about 0.25 eV.", "bulk_HSE06_and_r2SCAN_edges_seconds_on_16_CPUs": 33, "structure_relaxed_by_PET_MAD": {"cell_angstrom": [[-5.723, 0.0, 0.0], [0.0, -14.238, 0.0], [0.0, 0.0, 28.245]], "elements": ["O", "O", "O", "O", "O", "O", "Sn", "Sn", "Sn", "Sn", "Sn", "Sn", "O", "O", "O", "O", "O", "O", "O", "O", "O", "O", "O", "O", "Sn", "Sn", "Sn", "Sn", "Sn", "Sn", "O", "O", "O", "O", "O", "O", "O", "O", "O", "O", "O", "O", "Sn", "Sn", "Sn", "Sn", "Sn", "Sn", "O", "O", "O", "O", "O", "O", "O", "O", "O", "O", "O", "O", "Sn", "Sn", "Sn", "Sn", "Sn", "Sn", "O", "O", "O", "O", "O", "O", "Rh", "Rh", "Rh", "Rh", "Rh", "Rh", "Rh", "Rh", "Rh", "Rh", "Rh", "Rh", "Rh", "Rh", "Rh", "Rh", "Rh", "Rh", "Rh", "Rh", "Rh", "Rh", "Rh", "Rh", "Rh", "Rh", "Rh", "Rh", "Rh", "Rh", "Rh", "Rh", "Rh", "Rh", "Rh", "Rh", "Rh", "Rh", "Rh", "Rh", "Rh", "Rh", "Rh", "Rh", "Rh", "Rh", "Rh", "Rh"], "positions_angstrom": [[-4.739, -6.24, 5.5], [-4.739, -1.494, 5.5], [-4.739, -10.986, 5.5], [-1.878, -5.627, 5.5], [-1.878, -0.881, 5.5], [-1.878, -10.373, 5.5], [-0.64, -6.936, 6.372], [-0.64, -2.191, 6.372], [-0.64, -11.682, 6.372], [-3.501, -9.676, 6.372], [-3.501, -4.93, 6.372], [-3.501, -0.184, 6.372], [-2.35, -8.028, 7.063], [-2.35, -3.282, 7.063], [-2.35, -12.774, 7.063], [-5.211, -8.584, 7.063], [-5.211, -3.838, 7.063], [-5.211, -13.33, 7.063], [-0.832, -6.2, 8.25], [-0.832, -1.454, 8.25], [-0.832, -10.946, 8.25], [-3.694, -5.666, 8.251], [-3.694, -0.92, 8.251], [-3.694, -10.412, 8.251], [-2.504, -7.165, 8.975], [-2.504, -2.419, 8.975], [-2.504, -11.911, 8.975], [-5.366, -9.447, 8.975], [-5.366, -4.701, 8.975], [-5.366, -14.193, 8.975], [-1.295, -8.57, 9.797], [-1.295, -3.824, 9.797], [-1.295, -13.316, 9.797], [-4.156, -8.041, 9.797], [-4.156, -3.295, 9.797], [-4.156, -12.787, 9.797], [-5.472, -5.625, 10.838], [-5.464, -0.852, 10.879], [-5.468, -10.392, 10.85], [-2.582, -6.23, 10.824], [-2.61, -1.48, 10.866], [-2.616, -10.997, 10.881], [-4.254, -7.11, 11.581], [-4.308, -2.369, 11.647], [-4.3, -11.883, 11.679], [-1.432, -9.522, 11.645], [-1.444, -4.707, 11.606], [-1.434, 0.018, 11.675], [-0.187, -8.05, 12.396], [-0.278, -3.248, 12.471], [-0.272, -12.702, 12.539], [-3.03, -8.526, 12.535], [-3.13, -3.863, 12.444], [-3.109, -13.359, 12.556], [-4.368, -6.184, 13.375], [-4.426, -1.559, 13.554], [-4.388, -10.864, 13.51], [-1.532, -5.602, 13.44], [-1.507, -0.911, 13.539], [-1.52, -10.316, 13.585], [-0.327, -7.016, 14.12], [-0.407, -2.439, 14.375], [-0.315, -11.76, 14.411], [-3.219, -9.428, 14.389], [-3.253, -4.789, 14.303], [-3.22, -14.39, 14.384], [-1.851, -7.722, 15.228], [-2.317, -3.125, 15.031], [-1.915, -12.948, 15.288], [-4.761, -8.18, 15.142], [-5.141, -4.231, 14.977], [-4.834, -13.323, 15.044], [-6.818, -8.389, 17.037], [-4.453, -7.246, 16.962], [-7.98, -6.044, 16.539], [-5.813, -10.741, 16.92], [-9.146, -9.604, 17.023], [-7.19, -14.314, 16.872], [-4.809, -13.11, 17.028], [-8.166, -11.887, 16.949], [-6.159, -16.61, 17.046], [-3.823, -15.495, 16.932], [-5.402, -19.054, 16.9], [-8.487, -17.838, 16.982], [-8.44, -7.79, 18.93], [-6.061, -6.545, 18.843], [-3.612, -5.424, 18.759], [-7.474, -10.173, 18.907], [-5.127, -8.957, 18.907], [-8.866, -13.701, 18.895], [-6.493, -12.516, 18.902], [-4.128, -11.348, 18.894], [-7.906, -16.037, 18.89], [-5.522, -14.881, 18.898], [-6.942, -18.426, 18.932], [-4.53, -17.274, 18.911], [-6.738, -8.367, 20.851], [-4.354, -7.18, 20.851], [-7.692, -5.994, 20.851], [-5.785, -10.74, 20.851], [-9.123, -9.553, 20.851], [-7.215, -14.299, 20.851], [-4.831, -13.113, 20.851], [-8.169, -11.926, 20.851], [-6.262, -16.672, 20.851], [-3.877, -15.486, 20.851], [-5.308, -19.045, 20.851], [-8.646, -17.859, 20.851], [-8.407, -7.774, 22.745], [-6.023, -6.587, 22.745], [-3.639, -5.4, 22.745], [-7.454, -10.146, 22.745], [-5.069, -8.96, 22.745], [-8.884, -13.706, 22.745], [-6.5, -12.519, 22.745], [-4.116, -11.333, 22.745], [-7.93, -16.079, 22.745], [-5.546, -14.892, 22.745], [-6.977, -18.452, 22.745], [-4.592, -17.265, 22.745]]}, "structure_relaxed_by_DFT": {"cell_angstrom": [[-5.723, 0.0, 0.0], [0.0, -14.238, 0.0], [0.0, 0.0, 28.245]], "elements": ["O", "O", "O", "O", "O", "O", "Sn", "Sn", "Sn", "Sn", "Sn", "Sn", "O", "O", "O", "O", "O", "O", "O", "O", "O", "O", "O", "O", "Sn", "Sn", "Sn", "Sn", "Sn", "Sn", "O", "O", "O", "O", "O", "O", "O", "O", "O", "O", "O", "O", "Sn", "Sn", "Sn", "Sn", "Sn", "Sn", "O", "O", "O", "O", "O", "O", "O", "O", "O", "O", "O", "O", "Sn", "Sn", "Sn", "Sn", "Sn", "Sn", "O", "O", "O", "O", "O", "O", "Rh", "Rh", "Rh", "Rh", "Rh", "Rh", "Rh", "Rh", "Rh", "Rh", "Rh", "Rh", "Rh", "Rh", "Rh", "Rh", "Rh", "Rh", "Rh", "Rh", "Rh", "Rh", "Rh", "Rh", "Rh", "Rh", "Rh", "Rh", "Rh", "Rh", "Rh", "Rh", "Rh", "Rh", "Rh", "Rh", "Rh", "Rh", "Rh", "Rh", "Rh", "Rh", "Rh", "Rh", "Rh", "Rh", "Rh", "Rh"], "positions_angstrom": [[-4.739, -6.24, 5.5], [-4.739, -1.494, 5.5], [-4.739, -10.986, 5.5], [-1.878, -5.627, 5.5], [-1.878, -0.881, 5.5], [-1.878, -10.373, 5.5], [-0.64, -6.936, 6.372], [-0.64, -2.191, 6.372], [-0.64, -11.682, 6.372], [-3.501, -9.676, 6.372], [-3.501, -4.93, 6.372], [-3.501, -0.184, 6.372], [-2.35, -8.028, 7.063], [-2.35, -3.282, 7.063], [-2.35, -12.774, 7.063], [-5.211, -8.584, 7.063], [-5.211, -3.838, 7.063], [-5.211, -13.33, 7.063], [-0.832, -6.2, 8.25], [-0.832, -1.454, 8.25], [-0.832, -10.946, 8.25], [-3.694, -5.666, 8.251], [-3.694, -0.92, 8.251], [-3.694, -10.412, 8.251], [-2.504, -7.165, 8.975], [-2.504, -2.419, 8.975], [-2.504, -11.911, 8.975], [-5.366, -9.447, 8.975], [-5.366, -4.701, 8.975], [-5.366, -14.193, 8.975], [-1.295, -8.57, 9.797], [-1.295, -3.824, 9.797], [-1.295, -13.316, 9.797], [-4.156, -8.041, 9.797], [-4.156, -3.295, 9.797], [-4.156, -12.787, 9.797], [-5.466, -5.636, 10.824], [-5.46, -0.863, 10.855], [-5.459, -10.389, 10.836], [-2.584, -6.221, 10.808], [-2.604, -1.47, 10.842], [-2.608, -10.982, 10.859], [-4.246, -7.112, 11.594], [-4.294, -2.364, 11.644], [-4.285, -11.874, 11.68], [-1.413, -9.52, 11.658], [-1.432, -4.711, 11.606], [-1.42, 0.02, 11.673], [-0.189, -8.031, 12.409], [-0.269, -3.244, 12.438], [-0.267, -12.699, 12.502], [-3.032, -8.535, 12.512], [-3.122, -3.862, 12.416], [-3.104, -13.356, 12.521], [-4.326, -6.201, 13.394], [-4.415, -1.551, 13.529], [-4.388, -10.868, 13.496], [-1.522, -5.597, 13.424], [-1.506, -0.916, 13.51], [-1.518, -10.331, 13.567], [-0.306, -6.978, 14.142], [-0.394, -2.426, 14.355], [-0.312, -11.765, 14.406], [-3.22, -9.438, 14.378], [-3.225, -4.769, 14.296], [-3.218, -14.39, 14.362], [-1.889, -7.673, 15.197], [-2.304, -3.087, 14.986], [-1.922, -12.964, 15.244], [-4.835, -8.246, 15.151], [-5.112, -4.196, 14.924], [-4.859, -13.362, 14.978], [-6.804, -8.455, 16.928], [-4.415, -7.25, 16.937], [-7.912, -6.064, 16.577], [-5.795, -10.781, 16.928], [-9.145, -9.624, 16.987], [-7.203, -14.353, 16.838], [-4.816, -13.124, 16.972], [-8.157, -11.896, 16.906], [-6.202, -16.684, 17.02], [-3.864, -15.505, 16.911], [-5.421, -19.127, 16.827], [-8.567, -17.878, 16.925], [-8.42, -7.815, 18.877], [-6.058, -6.588, 18.819], [-3.643, -5.452, 18.747], [-7.47, -10.194, 18.871], [-5.118, -8.988, 18.848], [-8.866, -13.729, 18.864], [-6.497, -12.545, 18.874], [-4.124, -11.381, 18.851], [-7.922, -16.071, 18.838], [-5.54, -14.911, 18.846], [-6.967, -18.469, 18.86], [-4.551, -17.297, 18.868], [-6.741, -8.394, 20.801], [-4.356, -7.208, 20.801], [-7.694, -6.021, 20.801], [-5.787, -10.767, 20.801], [-9.125, -9.58, 20.801], [-7.218, -14.326, 20.801], [-4.833, -13.14, 20.801], [-8.171, -11.954, 20.801], [-6.264, -16.699, 20.801], [-3.879, -15.513, 20.801], [-5.31, -19.072, 20.801], [-8.648, -17.886, 20.801], [-8.41, -7.801, 22.696], [-6.025, -6.614, 22.696], [-3.641, -5.428, 22.696], [-7.456, -10.174, 22.696], [-5.072, -8.987, 22.696], [-8.887, -13.733, 22.696], [-6.502, -12.547, 22.696], [-4.118, -11.36, 22.696], [-7.933, -16.106, 22.696], [-5.548, -14.92, 22.696], [-6.979, -18.479, 22.696], [-4.595, -17.293, 22.696]]}, "run_times": ["search of a film's placings with PET-MAD (120 atoms): 79 s on 16 vCPUs (AMD EPYC).", "r²SCAN+rVV10 relaxation of a slab, 5 runs (48 to 120 atoms): 42 to 322 s each on 16 vCPUs (AMD EPYC, Intel Xeon).", "r²SCAN+rVV10 levels of a slab (120 atoms): 87 s on 16 vCPUs (AMD EPYC)."]}